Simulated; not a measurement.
{"formula": "Gd3FeGaS7", "space_group": "P6_3", "property": "band gap", "method": {"name": "HSE06, without phonons or spin–orbit coupling", "program": "dft", "known_error": "In our tests on 44 magnetic insulators of 3d metals, HSE06 missed the measured gap, mostly an edge of absorption, by 0.7 eV on average, and was usually too wide."}, "notes": ["The least direct gap is taken within one spin.", "HSE06 can open a false gap in a magnetic chalcogenide, pnictide or intermetallic compound of V, Cr, Fe, Co or Ni that is really a metal, or make a real gap far too wide: in one of our tests three times the measured one.", "HSE06 with spin–orbit coupling isn't set up here for magnets.", "The remaining notes are on the crystal's structure and ground state.", "r²SCAN can choose the wrong magnetic order, or give one to a crystal that really has none."], "caution": "The crystal's structure or ground state is in some doubt; see the notes after the results.", "structure": {"cell": {"a": 9.711, "c": 6.155}, "sites": [["Gd", "6c", 0.1538, 0.3769, 0], ["Fe", "2a", 0, 0, 0.3243], ["Ga", "2b", "1/3", "2/3", 0.4243], ["S", "2b", "1/3", "2/3", 0.7889], ["S", "6c", 0.09, 0.5691, 0.2696], ["S", "6c", 0.1006, 0.2358, 0.5834]], "relaxed_in": "r²SCAN", "starting_structure": "a measured one from the Crystallography Open Database"}, "values": {"band_gap_eV": 2.43, "gap_type": "indirect", "valence_top_at": "M", "conduction_bottom_at": "L", "least_direct_gap_eV": 2.74, "least_direct_gap_at": "A", "band_gap_with_spin_orbit_eV": null}, "ground_state": {"method": "r²SCAN", "program": "dft", "energy_above_hull_meV_per_atom": 8, "band_gap_eV": 0.68, "magnetic_order": "ferrimagnetic"}, "notes_on_the_results": {"notes": ["Both edges belong to the majority spin.", "The remaining notes are on the crystal's structure and ground state.", "In its magnetic order, a distortion strains the crystal by up to 0.4% and shifts atoms by up to 0.03 Å, which is averaged out in the structure that is given."]}, "run_times": {"this_property": ["HSE06 single point with band energies (24 atoms, 24 k-points, bands at 5 k-points, spin-polarised): 3.4 min on 32 vCPUs (AMD EPYC)."]}}